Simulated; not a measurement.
{"formula": "ScNiIrGa", "space_group": "I-4m2", "property": "orbital make-up of the electronic states", "method": {"name": "r²SCAN, with Löwdin's projections of the states", "program": "our DFT code", "known_error": "In our tests on 61 crystals, our DFT code and VASP agreed within 0.05 eV on a centre and 1 point on a share nine times in ten, but another choice of orbitals often changes a share by 10 to 60% of itself, and typically moves a centre by 0.1 eV, or by 0.3 for an early metal's d and 0.7 for a metal's p."}, "notes": ["Our DFT code projects the states on free atoms' orbitals, made orthogonal by Löwdin's method, and our own script averages over energy, so counts and shares are approximate.", "A shell's centre is the mean energy of the middle 80% of its filled states, over all its element's atoms, and its marks are the means around their 10% and 90% points. Its count includes its share of the bonds, so a formally empty shell has one too.", "Energies are from the Fermi level, and states are counted down to −12 eV, or −17 for Sc 3d, Ga 4s and Ga 4p. A shell may have gaps between its marks, so its centre is a mean and needn't be a level. Weight in a distant band can pull a mark far out, and the centre too.", "Densities of states are of both spins, and are converged to about 5%, except beside narrow peaks and in dips. Those at the Fermi level are averaged over about 0.1 eV, so beside a steep edge they take in its tail.", "The rest of the states lies in shells that aren't named, such as most elements' outer s, or in no orbital, as between the atoms. Most metals' empty p shells aren't projected on, so their neighbours' counts and shares take in part of that weight.", "The d shell of Sc is wide enough to take in part of the neighbours' states, so its weight in the filled states and at the Fermi level can be too high.", "These states are calculated without spin–orbit coupling, which would split Ir 5d."], "structure": {"cell": {"a": 4.106, "c": 6.836}, "sites": [["Sc", "2a", 0, 0, 0], ["Ni", "2c", 0, 0.5, 0.25], ["Ir", "2d", 0, 0.5, 0.75], ["Ga", "2b", 0, 0, 0.5]], "relaxed_in": "r²SCAN", "starting_structure": "a calculated one from the Alexandria database"}, "values": {"filled_shells": {"Sc 3d": {"electrons_per_atom": 2.0, "centre_eV": -2.88, "lower_mark_eV": -6.0, "upper_mark_eV": -0.7}, "Ni 3d": {"electrons_per_atom": 8.9, "centre_eV": -2.07, "lower_mark_eV": -3.5, "upper_mark_eV": -1.3}, "Ir 5d": {"electrons_per_atom": 8.1, "centre_eV": -3.03, "lower_mark_eV": -4.8, "upper_mark_eV": -1.4}, "Ga 4s": {"electrons_per_atom": 1.2, "centre_eV": -7.53, "lower_mark_eV": -9.1, "upper_mark_eV": -2.6}, "Ga 4p": {"electrons_per_atom": 2.5, "centre_eV": -3.82, "lower_mark_eV": -6.0, "upper_mark_eV": -0.9}}, "states_at_the_fermi_level_per_eV_per_atom": 0.31, "mean_states_per_eV_per_atom_in_ranges_from_the_fermi_level": {"−1.5 to 0 eV": 0.57, "−0.3 to 0 eV": 0.27, "0 to 0.3 eV": 0.42, "0 to 1.5 eV": 0.5}, "shares_at_the_fermi_level_percent": {"Ni 3d": 26, "Sc 3d": 26, "Ga 4p": 19, "Ir 5d": 17, "Ga 4s": 2, "the rest": 11}, "states_at_the_fermi_level_per_eV_per_atom_of_its_element": {"Sc 3d": 0.32, "Ni 3d": 0.32, "Ir 5d": 0.21, "Ga 4s": 0.024, "Ga 4p": 0.24}}, "ground_state": {"method": "r²SCAN", "program": "our DFT code", "energy_above_hull_meV_per_atom": 64, "magnetic_order": "none"}, "notes_on_the_results": {"notes": ["Within 1.5 eV of the Fermi level the density of states, per eV and atom and averaged over about 0.1 eV, is highest (1.67) at the lower end of that range. Within 1.5 eV of the Fermi level it is lowest (0.13) at the upper end of that range."]}, "run_times": {"this_property": ["Our DFT code, r²SCAN single point with density of states (4 atoms, 10×10×10 k-mesh, 19×19×19 k-mesh for the density of states): 39 s on 4 vCPUs (AMD EPYC)."]}}